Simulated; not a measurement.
{"formula": "SrGeF6", "space_group": "R-3", "property": "phonon spectrum", "method": {"name": "harmonic phonons by finite displacements in r²SCAN", "program": "The DFT code for the forces and phonopy 4.13 for the interpolation, with our own scripts for the force constants and sums", "known_error": "In our tests of r²SCAN on insulators without moments, the highest optical frequency at Γ, without any longitudinal shift, was typically 1.3% from the measured one (91 crystals) and the entropy at 298 K 1.2% (62), with nine in ten within about 6 and 4%, but one soft polar mode was 30% too low."}, "notes": ["The force constants are from frozen waves at 4 distinct wavevectors, on a superlattice that is at least 10 Å across.", "The LO–TO splitting is from Born charges and ε∞ found by perturbation theory with r²SCAN.", "The optical frequencies at Γ are without the shift of the longitudinal modes.", "The sums over the modes are given whether or not the crystal survives to each temperature, and leave out anharmonicity and thermal expansion.", "An instability between the calculated wavevectors could be missed, as could a weak one to a uniform strain.", "The Debye temperature is that of a Debye spectrum with the same mean frequency, and can lie far from the usual one, which rests on the sound waves.", "Wavevectors q are in the reciprocal axes of the conventional cell.", "The remaining notes are on the crystal's structure and ground state.", "The gap of a halide in r²SCAN is typically 25 to 35% too narrow, by our tests."], "caution": "Some of these results are doubtful; see the notes after them.", "structure": {"cell": {"a": 5.307, "c": 14.743}, "sites": [["Sr", "3a", 0, 0, 0], ["Ge", "3b", 0, 0, 0.5], ["F", "18f", -0.0139, 0.2689, 0.571]], "relaxed_in": "r²SCAN", "starting_structure": "a calculated one, made by putting other elements into a structure from the Materials Project or the Crystallography Open Database and relaxing it with the learned potential PET-OMat"}, "values": {"has_imaginary_modes": null, "highest_frequency_cm-1": 669, "optical_frequencies_at_gamma_cm-1": [100, 100, 126, 135, 135, 154, 210, 210, 252, 321, 329, 330, 330, 345, 345, 486, 486, 585, 585, 594, 631], "highest_longitudinal_frequency_at_gamma_cm-1": 669, "frequencies_at_zone_boundary_cm-1": {"q = (1/2, 0, 1/2)": [5, 15, 49, 87, 98, 106, 147, 152, 206, 213, 223, 240, 309, 327, 329, 337, 349, 376, 479, 488, 594, 596, 631, 644], "q = (0, 1/2, 1)": [14, 38, 50, 75, 93, 128, 134, 141, 146, 218, 222, 247, 306, 328, 335, 342, 356, 380, 487, 521, 592, 593, 611, 631], "q = (0, 0, 3/2)": [37, 37, 46, 87, 87, 112, 144, 144, 206, 215, 215, 257, 327, 327, 328, 344, 344, 352, 476, 476, 592, 592, 632, 667]}, "dispersion_cm-1": {"(ζ, 0, 0)": {"ζ = 0": [0, 0, 0, 100, 100, 126, 135, 154, 169, 210, 218, 252, 321, 329, 330, 330, 345, 382, 486, 486, 585, 594, 631, 653], "ζ = 3/8*": [21, 40, 48, 80, 92, 110, 145, 148, 191, 215, 221, 245, 312, 323, 331, 337, 350, 378, 485, 488, 592, 596, 632, 640], "ζ = 3/4*": [24, 42, 44, 89, 97, 103, 141, 147, 194, 213, 221, 250, 310, 326, 331, 342, 352, 369, 481, 491, 589, 600, 631, 644], "ζ = 9/8*": [36, 44, 49, 85, 93, 107, 140, 143, 195, 214, 217, 258, 317, 328, 329, 346, 348, 360, 480, 484, 591, 593, 632, 659], "ζ = 3/2": [14, 38, 50, 75, 93, 128, 134, 141, 146, 218, 222, 247, 306, 328, 335, 342, 356, 380, 487, 521, 592, 593, 611, 631]}, "(ζ, ζ, 0)": {"ζ = 0": [0, 0, 0, 100, 100, 126, 135, 154, 169, 210, 218, 252, 321, 329, 330, 330, 345, 382, 486, 486, 585, 594, 631, 653], "ζ = 1/6*": [24, 38, 51, 79, 91, 118, 133, 151, 191, 215, 220, 245, 314, 324, 330, 334, 350, 379, 483, 490, 591, 595, 632, 644], "ζ = 1/4*": [10, 38, 46, 90, 94, 105, 136, 151, 193, 218, 221, 242, 310, 324, 330, 335, 357, 375, 482, 495, 595, 597, 631, 634], "ζ = 1/3*": [8, 31, 48, 91, 98, 104, 137, 142, 184, 220, 222, 243, 307, 327, 329, 337, 365, 371, 483, 504, 595, 602, 619, 631], "ζ = 1/2": [14, 38, 50, 75, 93, 128, 134, 141, 146, 218, 222, 247, 306, 328, 335, 342, 356, 380, 487, 521, 592, 593, 611, 631]}, "(0, 0, ζ)": {"ζ = 0": [0, 0, 0, 100, 100, 135, 135, 154, 161, 210, 210, 278, 321, 330, 330, 345, 345, 352, 486, 486, 585, 585, 631, 669], "ζ = 3/8*": [24, 24, 29, 95, 95, 135, 137, 137, 178, 211, 211, 275, 322, 330, 330, 345, 345, 352, 485, 485, 586, 586, 631, 668], "ζ = 3/4*": [40, 40, 50, 86, 86, 116, 141, 141, 194, 213, 213, 267, 325, 328, 328, 345, 345, 352, 481, 481, 589, 589, 632, 668], "ζ = 9/8*": [41, 41, 51, 85, 85, 110, 143, 143, 203, 215, 215, 260, 327, 327, 327, 345, 345, 352, 478, 478, 591, 591, 632, 667], "ζ = 3/2": [37, 37, 46, 87, 87, 112, 144, 144, 206, 215, 215, 257, 327, 327, 328, 344, 344, 352, 476, 476, 592, 592, 632, 667]}}, "density_of_states": {"bin_width_cm-1": 40, "percent_of_modes": [8, 5, 12, 9, 4, 9, 4, 4, 16, 5, 0, 0, 8, 0, 7, 8, 2]}, "mean_frequency_cm-1": 292, "mean_frequency_by_element_cm-1": {"Sr": 127, "Ge": 314, "F": 316}, "debye_temperature_of_the_mean_frequency_K": 561, "widest_gap_cm-1": 94, "branch_groups": [{"branches": 3, "range_cm-1": [0, 55], "kinetic_energy_percent": {"F": 54, "Sr": 32, "Ge": 13}}, {"branches": 8, "range_cm-1": [74, 224], "kinetic_energy_percent": {"F": 67, "Sr": 23, "Ge": 10}}, {"branches": 1, "range_cm-1": [240, 278], "kinetic_energy_percent": {"F": 90}}, {"branches": 6, "range_cm-1": [306, 382], "kinetic_energy_percent": {"F": 82, "Ge": 16}}, {"branches": 2, "range_cm-1": [476, 521], "kinetic_energy_percent": {"F": 100}}, {"branches": 4, "range_cm-1": [585, 669], "kinetic_energy_percent": {"F": 80, "Ge": 20}}], "zero_point_energy_meV_per_atom": 54.4, "vibrational_free_energy_meV_per_atom": {"50 K": 53, "100 K": 50, "200 K": 34, "298 K": 10, "600 K": -101, "1000 K": -305}, "vibrational_entropy_J_per_K_mol_atoms": {"50 K": 4.6, "100 K": 10.0, "200 K": 19.5, "298 K": 27.0, "600 K": 42.6, "1000 K": 54.9}, "isochoric_heat_capacity_J_per_K_mol_atoms": {"50 K": 5.5, "100 K": 10.5, "200 K": 17.1, "298 K": 20.4, "600 K": 23.6, "1000 K": 24.4}, "isochoric_specific_heat_at_298_K_J_per_g_K": 0.595, "mean_on_site_force_constant_N_per_m": {"Sr": 118, "Ge": 617, "F": 152}, "rms_displacement_along_one_axis_at_298_K_Å": null, "rms_displacement_along_one_axis_at_0_K_Å": null, "rms_displacement_by_axis_at_298_K_Å": null}, "ground_state": {"method": "r²SCAN", "program": "dft", "energy_above_hull_meV_per_atom": 23, "magnetic_order": "none"}, "notes_on_the_results": {"notes": ["No mode is imaginary at the wavevectors that were calculated. Between them the interpolation dips to 10i cm⁻¹ in a few modes, which is probably its own error. Calculated directly at q = (5/8, −1/4, 1/8), where it gave 4i, the lowest mode is 8 cm⁻¹.", "The mode of 5 cm⁻¹ at q = (1/2, 0, 1/2) is within the calculation's noise of zero, and so might be imaginary.", "The zone's boundary is listed only where a wave doubles the cell. The softest mode there has 71% of its kinetic energy on F and 29% on Sr. F moves furthest.", "The displacements are unsettled and may be far off, and the sums at 50 to 200 K are less sure than the rest, since they rest on the longest waves, which the interpolation makes too soft.", "The dispersion's lines are in the reciprocal axes of the conventional cell, and run from Γ up to the wave that doubles the primitive cell. A point with * is interpolated, which is least sure for the lowest branches, and can make a real mode imaginary. At ζ = 0 the longitudinal modes have their shift for that direction. Here the interpolation may well make the lowest modes too soft.", "The remaining notes are on the crystal's structure and ground state.", "The crystal lies 23 meV per atom above another structure of this formula, one built by analogy with a form of BaGeF₆, in space group R-3m."]}, "run_times": {"this_property": ["r²SCAN single point, 44 runs: from 9 s (8 atoms, 128 k-points) to 30 s (16 atoms, 64 k-points) on 4 vCPUs (AMD EPYC), summing to 15 min.", "r²SCAN single point, 12 runs (64 atoms, 12 k-points): 19 to 31 s each on 16 vCPUs (AMD EPYC), summing to 4.6 min.", "r²SCAN DFPT permittivity and Born charges with their ground state (8 atoms, 98 k-points, further k-points of its own for the field's response): 7 s on 16 vCPUs (AMD EPYC).", "phonopy, phonon spectrum and thermal properties from given force constants (8 atoms): 4 s on 4 vCPUs (AMD EPYC).", "phonopy, phonon density of states from given force constants (8 atoms): 3 s on 4 vCPUs (AMD EPYC).", "phonopy, phonon dispersion from given force constants (8 atoms): 1 s on 4 vCPUs (AMD EPYC).", "Together these used 2.3 vCPU-hours."]}}